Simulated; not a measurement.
{"material": "amorphous Sc₀.₇Nb₀.₃O₁.₈ on GaN", "family": "amorphous insulators on GaN and silicon carbide", "design": {"channel": "GaN", "host": "Sc", "guest": "Nb", "share": 0.3, "nitrogen": 0}, "what": "one cell of amorphous Sc₀.₇Nb₀.₃O₁.₈", "formula": "Nb11Sc25O65", "method": "Quenched from the melt with the learned potential PET-MAD, which also gave the vibrations, and relaxed with its cell in r²SCAN (our DFT code). The gap with vibrations is from one snapshot, so its difference from the gap at rest is noisy. A gap is at Γ. It passes over one filled level for every 20 anions, and up to as many empty ones that are spread over fewer than ten atoms. The number of empty levels that are passed over is 1 in r²SCAN, 1 in HSE06, and in dielectric-dependent PBE0 1 at rest and 2 in the snapshot. So those four gaps may not all end on the same level. With 1 empty level passed over in each, and the same filled ones, the gaps would be 3.78, 4.87, 5.41 and 5.09 eV. Our DFT code is version 0.2.0, and VASP is version 6.6.1, in our patched build r10. PET-MAD gives forces in two ways, as the gradient of its energy and by a quicker direct prediction, which needn't agree with it. This cell was quenched with the gradient, and the glasses in the method's own check against measurements with the direct forces. The optical permittivity is from r²SCAN in VASP.", "check_against_measurements": {"summary": "Barriers for holes were compared with 18 photoemission values from three groups, mostly of simple oxides on GaN. A change of insulator within one group's values was 0.63 eV off, against 1.03 eV for predicting no change, but among the metal oxides alone it was hardly better than predicting no change. Barriers for electrons failed the same check (1.6 eV off, no better than no change), and oxynitrides, the interface's own dipole and the other properties are unchecked.", "properties": {"barrier for holes": {"bar": "missed, with an error in a change of 0.63 eV, where 0.5 was allowed and predicting no change gives 1.03", "least_change_taken_as_resolved": "0.65 eV"}}, "failed": {"barrier for electrons": "an error in a change of 1.63 eV, against a bar of 0.50 and 1.60 for predicting no change"}}, "known_limit": "Against 12 measured cases on GaN and SiC, ten of this method's conduction edges were within about 0.8 eV, as often high as low. MgO's was about 3 eV too low, and that of an oxide of Al and Ti 1.5 eV too high. So a change in the barrier for electrons between insulators was no better than predicting none.", "caveats": ["By our own rule, a cell is partly crystallised if its cations' strongest Bragg peak is over half a perfect crystal's. Glassy ones have 0.15 to 0.4 of it, and some lie between.", "The hybrid's gaps of these glasses can miss those of real films by about 2 eV either way. Silica's is 9.9 eV against a measured 8.9 (Afanas'ev and Stesmans, 2000), and MgO's barriers on GaN are 2.3 eV for holes and 0.1 for electrons, against a measured 1.2 and 2.8 (Supardan and colleagues, 2019)."], "quench_ps": 14.1, "partly_crystallised": false, "density_g_cm3": 4.088, "optical_permittivity_zz": 4.442, "gap_ev": {"r2scan": 3.779, "hse06": 4.868, "dielectric_dependent_pbe0": 5.407, "dielectric_dependent_pbe0_with_vibrations": 5.287}, "cations": {"Nb": {"anions_around": 5.636, "median_bond_angstrom": 1.973}, "Sc": {"anions_around": 6.24, "median_bond_angstrom": 2.125}}, "largest_force_left_ev_angstrom": 0.051, "structure_from_learned_potential": {"lattice_angstrom": [[10.902, 0.0, 0.0], [0.0, 10.902, 0.0], [0.0, 0.0, 10.902]], "sites_fractional": [["Nb", 0.2347, 0.4232, 0.4611], ["Sc", 0.2881, 0.1025, 0.8892], ["Sc", 0.526, 0.3526, 0.62], ["O", 0.6057, 0.8551, 0.8953], ["Sc", 0.6889, 0.5054, 0.1095], ["O", 0.3336, 0.4774, 0.3172], ["O", 0.6518, 0.0635, 0.0001], ["Sc", 0.3648, 0.6094, 0.7102], ["O", 0.3441, 0.7278, 0.8614], ["O", 0.5531, 0.3072, 0.4261], ["O", 0.7207, 0.0147, 0.5142], ["Nb", 0.2872, 0.1094, 0.3236], ["O", 0.2217, 0.6709, 0.6211], ["O", 0.5833, 0.6038, 0.9885], ["O", 0.5542, 0.3635, 0.0857], ["Sc", 0.9691, 0.1942, 0.364], ["O", 0.7611, 0.7307, 0.6679], ["Sc", 0.1568, 0.449, 0.9863], ["Nb", 0.8839, 0.3888, 0.862], ["Nb", 0.9784, 0.4988, 0.3027], ["O", 0.9968, 0.5322, 0.91], ["Sc", 0.7598, 0.1911, 0.0934], ["O", 0.1356, 0.5625, 0.4007], ["O", 0.9723, 0.6927, 0.3294], ["O", 0.265, 0.2967, 0.9185], ["O", 0.6585, 0.223, 0.6506], ["O", 0.5283, 0.9535, 0.6614], ["Sc", 0.0873, 0.5763, 0.7279], ["Nb", 0.4386, 0.3476, 0.9575], ["O", 0.5242, 0.7091, 0.7066], ["Sc", 0.2588, 0.3353, 0.727], ["Sc", 0.2365, 0.6238, 0.2377], ["Nb", 0.8274, 0.7713, 0.2768], ["O", 0.2873, 0.9806, 0.7353], ["O", 0.8736, 0.9275, 0.2465], ["O", 0.4506, 0.0665, 0.4138], ["Nb", 0.1137, 0.0358, 0.6282], ["Nb", 0.4248, 0.831, 0.297], ["O", 0.764, 0.5295, 0.8069], ["Sc", 0.4418, 0.8736, 0.8051], ["O", 0.2335, 0.5046, 0.8162], ["O", 0.0407, 0.8413, 0.0719], ["Sc", 0.4028, 0.6456, 0.0186], ["O", 0.9034, 0.1669, 0.1995], ["O", 0.1157, 0.0914, 0.2871], ["O", 0.8369, 0.4255, 0.2389], ["O", 0.7868, 0.997, 0.7421], ["Sc", 0.0099, 0.0133, 0.1367], ["Sc", 0.9601, 0.7, 0.9974], ["O", 0.6677, 0.4805, 0.5747], ["O", 0.2202, 0.6844, 0.0583], ["O", 0.8703, 0.2311, 0.7784], ["O", 0.9337, 0.4492, 0.6922], ["O", 0.7943, 0.2335, 0.4459], ["Sc", 0.1929, 0.8373, 0.9565], ["O", 0.0558, 0.355, 0.3641], ["O", 0.1393, 0.0541, 0.9897], ["Sc", 0.4713, 0.3691, 0.2617], ["Sc", 0.1217, 0.7356, 0.4806], ["O", 0.3701, 0.4559, 0.581], ["O", 0.0656, 0.7453, 0.8364], ["O", 0.3305, 0.9714, 0.2223], ["O", 0.3686, 0.9498, 0.9682], ["O", 0.4754, 0.4197, 0.8053], ["O", 0.7248, 0.7639, 0.4073], ["O", 0.832, 0.7966, 0.8982], ["O", 0.2722, 0.2608, 0.4287], ["Sc", 0.6602, 0.6816, 0.8381], ["O", 0.2347, 0.0366, 0.5015], ["Nb", 0.819, 0.5621, 0.6241], ["Nb", 0.7487, 0.9573, 0.9034], ["O", 0.3414, 0.4704, 0.0529], ["Sc", 0.0124, 0.1368, 0.876], ["O", 0.2448, 0.7749, 0.3445], ["Sc", 0.6224, 0.1332, 0.3891], ["O", 0.0773, 0.5169, 0.1598], ["O", 0.4531, 0.1755, 0.956], ["O", 0.8651, 0.5139, 0.4561], ["Sc", 0.3997, 0.0592, 0.5963], ["O", 0.4805, 0.7992, 0.4519], ["O", 0.882, 0.0506, 0.9899], ["Sc", 0.9396, 0.8222, 0.7179], ["O", 0.6244, 0.1631, 0.2147], ["O", 0.9732, 0.6673, 0.61], ["O", 0.1504, 0.177, 0.745], ["O", 0.9807, 0.1289, 0.553], ["O", 0.0235, 0.9811, 0.7723], ["O", 0.5538, 0.9054, 0.2098], ["O", 0.3698, 0.2072, 0.2069], ["Nb", 0.7943, 0.1379, 0.6104], ["O", 0.61, 0.4944, 0.2738], ["O", 0.7764, 0.3633, 0.9973], ["Sc", 0.6215, 0.8258, 0.5656], ["O", 0.4178, 0.6892, 0.1991], ["O", 0.1419, 0.4136, 0.6079], ["O", 0.8094, 0.6672, 0.1314], ["Sc", 0.4865, 0.0499, 0.1074], ["O", 0.3984, 0.2219, 0.6755], ["O", 0.0221, 0.3127, 0.9464], ["Sc", 0.7149, 0.4145, 0.3999], ["O", 0.0458, 0.8854, 0.5658]]}, "structure_after_r2scan": {"lattice_angstrom": [[11.041, -0.416, 0.221], [-0.416, 10.913, -0.381], [0.221, -0.381, 10.773]], "sites_fractional": [["Nb", 0.2376, 0.4194, 0.4543], ["Sc", 0.2785, 0.1052, 0.8787], ["Sc", 0.5241, 0.3434, 0.6193], ["O", 0.5891, 0.8638, 0.9108], ["Sc", 0.6675, 0.5186, 0.1103], ["O", 0.3526, 0.4841, 0.3205], ["O", 0.6528, 0.0958, 0.0026], ["Sc", 0.3675, 0.603, 0.7068], ["O", 0.3342, 0.7282, 0.8583], ["O", 0.5511, 0.2809, 0.4383], ["O", 0.7004, 0.0183, 0.5034], ["Nb", 0.2859, 0.0911, 0.3183], ["O", 0.2298, 0.6572, 0.6197], ["O", 0.5787, 0.6095, 0.983], ["O", 0.5229, 0.3848, 0.0952], ["Sc", 0.9744, 0.1798, 0.3711], ["O", 0.7669, 0.7226, 0.6601], ["Sc", 0.1476, 0.4504, 0.9855], ["Nb", 0.8763, 0.3919, 0.8634], ["Nb", 0.9908, 0.4848, 0.3039], ["O", 0.9981, 0.5312, 0.914], ["Sc", 0.7901, 0.2243, 0.106], ["O", 0.1509, 0.5561, 0.3968], ["O", 0.9912, 0.6791, 0.3308], ["O", 0.2525, 0.3007, 0.9208], ["O", 0.6526, 0.2293, 0.67], ["O", 0.5148, 0.9519, 0.6562], ["Sc", 0.0868, 0.5694, 0.727], ["Nb", 0.423, 0.3624, 0.9582], ["O", 0.527, 0.714, 0.7065], ["Sc", 0.2566, 0.3339, 0.7209], ["Sc", 0.2603, 0.6156, 0.2365], ["Nb", 0.8591, 0.7667, 0.2863], ["O", 0.2747, 0.9732, 0.7292], ["O", 0.8997, 0.9302, 0.2763], ["O", 0.433, 0.0348, 0.4114], ["Nb", 0.0951, 0.0362, 0.622], ["Nb", 0.4375, 0.848, 0.3046], ["O", 0.7822, 0.5534, 0.8174], ["Sc", 0.4366, 0.8743, 0.7999], ["O", 0.2248, 0.5019, 0.8125], ["O", 0.026, 0.8302, 0.0722], ["Sc", 0.4056, 0.6655, 0.0116], ["O", 0.9153, 0.161, 0.2046], ["O", 0.1209, 0.0865, 0.2775], ["O", 0.8593, 0.402, 0.2244], ["O", 0.753, 0.9958, 0.7354], ["Sc", 0.0051, 0.011, 0.1315], ["Sc", 0.9289, 0.7028, 0.9788], ["O", 0.6714, 0.4683, 0.5767], ["O", 0.2364, 0.7109, 0.0794], ["O", 0.8653, 0.2235, 0.7826], ["O", 0.923, 0.4374, 0.6905], ["O", 0.8087, 0.233, 0.464], ["Sc", 0.1907, 0.8304, 0.9663], ["O", 0.0645, 0.3459, 0.3629], ["O", 0.1281, 0.055, 0.9833], ["Sc", 0.4762, 0.3565, 0.2824], ["Sc", 0.1361, 0.7244, 0.4872], ["O", 0.3707, 0.4429, 0.581], ["O", 0.0578, 0.7445, 0.8335], ["O", 0.3245, 0.958, 0.207], ["O", 0.3569, 0.9604, 0.9586], ["O", 0.4631, 0.4301, 0.8045], ["O", 0.7508, 0.7615, 0.4139], ["O", 0.8156, 0.8111, 0.8941], ["O", 0.2877, 0.2661, 0.3996], ["Sc", 0.6596, 0.6908, 0.8358], ["O", 0.2226, 0.0556, 0.4971], ["Nb", 0.8197, 0.5527, 0.6228], ["Nb", 0.734, 0.9748, 0.9047], ["O", 0.3281, 0.4949, 0.0476], ["Sc", 0.0064, 0.1408, 0.8813], ["O", 0.2727, 0.7757, 0.3614], ["Sc", 0.6108, 0.1015, 0.3626], ["O", 0.0998, 0.5079, 0.1635], ["O", 0.4389, 0.1902, 0.9507], ["O", 0.8703, 0.4975, 0.4505], ["Sc", 0.3873, 0.0481, 0.5978], ["O", 0.5153, 0.804, 0.4368], ["O", 0.8754, 0.0509, 0.9929], ["Sc", 0.9399, 0.8114, 0.7171], ["O", 0.6697, 0.2256, 0.2421], ["O", 0.9823, 0.652, 0.609], ["O", 0.1441, 0.1739, 0.7463], ["O", 0.97, 0.1098, 0.5506], ["O", 0.9941, 0.9861, 0.7648], ["O", 0.561, 0.9638, 0.2223], ["O", 0.4023, 0.1825, 0.2094], ["Nb", 0.7786, 0.145, 0.6139], ["O", 0.6259, 0.4815, 0.287], ["O", 0.7574, 0.3827, 0.994], ["Sc", 0.6366, 0.8368, 0.5686], ["O", 0.4429, 0.7089, 0.1933], ["O", 0.1412, 0.3975, 0.6021], ["O", 0.8066, 0.6689, 0.1358], ["Sc", 0.4738, 0.0557, 0.082], ["O", 0.389, 0.2148, 0.6797], ["O", 0.9948, 0.3152, 0.9615], ["Sc", 0.7233, 0.3802, 0.3848], ["O", 0.052, 0.8708, 0.5644]]}, "run_times": ["r²SCAN and HSE06 on the channel's crystal in our DFT code (4 atoms): 11 s on 16 vCPUs (Intel Xeon).", "melt and quench of the insulator on the channel with PET-MAD, 10 runs (289 atoms): 1,295 to 3,880 s each on 16 vCPUs (AMD EPYC).", "r²SCAN relaxation of the stack in our DFT code, 10 runs (379 atoms): 426 to 874 s each on 16 vCPUs (AMD EPYC, Intel Xeon).", "melt, quench and vibrations of the glass with PET-MAD, on its energy's gradient, 6 runs (101 atoms): 2,980 to 3,266 s each on 4 vCPUs (AMD EPYC).", "r²SCAN relaxation of the glass in our DFT code, 6 runs (101 atoms): 115 to 374 s each on 16 vCPUs (AMD EPYC, Intel Xeon).", "levels of the glass in our DFT code, once with HSE06 and twice with dielectric-dependent PBE0, 6 runs (101 atoms): 223 to 520 s each on 16 vCPUs (AMD EPYC, Intel Xeon)."]}